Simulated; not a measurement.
{"formula": "LaAuSb", "space_group": "P6_3/mmc", "property": "phonon-limited electrical resistivity", "method": {"name": "An attempt at harmonic phonons and their coupling to the electrons by linear response in PBEsol, with spin–orbit coupling, and then at the Boltzmann equation, whose result our own script scales to the converged plasma energy", "program": "dft", "known_error": "In our tests on 16 heavy metals it gave 0.6 to 1.3 times the measured resistivities, and typically 0.85 times. Those runs had passed the checks that this one failed."}, "notes": ["The second relaxation and the linear response have no dispersion forces.", "The second relaxation has no spin–orbit coupling.", "It's in PBEsol since we don't run r²SCAN's linear response with spin–orbit coupling."], "caution": "Some of these results are doubtful; see the notes after them.", "structure": {"cell": {"a": 4.662, "c": 16.991}, "sites": [["La", "2a", 0, 0, 0], ["La", "2b", 0, 0, 0.25], ["Au", "4f", "1/3", "2/3", 0.1611], ["Sb", "4f", "1/3", "2/3", 0.6115]], "relaxed_in": "r²SCAN+rVV10", "starting_structure": "a measured one from the Crystallography Open Database"}, "values": {"resistivity_300K_microohm_cm": null}, "ground_state": {"method": "r²SCAN+rVV10", "program": "dft", "energy_above_hull_meV_per_atom": 4, "magnetic_order": "none"}, "notes_on_the_results": {"notes": ["No value is given. It is a semimetal or a poor metal, with a plasma energy of 0.8 eV in PBEsol, whose few carriers depend too much on the functional and the mesh.", "Its Fermi surface has features that are too fine for the mesh. The run's numbers follow all the same. They may be far off.", "The DFT code relaxed the crystal again in PBEsol, where its volume is 2.8% smaller. Linear response gave its harmonic phonons and their coupling to the electrons, with spin–orbit coupling, on a mesh that stands for a supercell 14 Å wide. The electrons' smearing of 0.4 eV, with which the phonons were calculated, can hide a weak charge-density wave. For the sums over the Fermi surface, the phonons and their coupling were interpolated onto a much denser mesh.", "By the Boltzmann equation, phonons give a perfect crystal 52.0 μΩ cm at 300 K, as the inverse of its mean conductivity. It is 39.7 in the plane of a and b, and 137 along c.", "Carriers, in PBEsol: a plasma energy of 0.77 eV, 0.03 states per eV per atom at the Fermi level, and a root mean square speed of 0.45 × 10⁶ m/s. The plasma energy is a root mean square over directions. It is 0.882 in the plane of a and b, and 0.481 along c.", "Scattering: λ = 0.03, and λ_tr = 0.03 with each collision counted by how much it turns the current. Half of λ_tr comes from phonons under 10.0 meV. The lifetime, by Drude's formula, is 158 fs.", "In μΩ cm, the resistivity is 1207 λ_tr over the square of the plasma energy in eV, times 0.98 for how fully 300 K excites the phonons, and times 0.93 for the rest: the current favours the states that scatter least, and the bands change within kT of the Fermi level. With only the temperature and the phonons' excitation changed, as in Ziman's formula, it rises by 0.345% per K at 300 K, and falls to 10.7 μΩ cm at 77 K, where that formula errs high. Half of the resistivity at 77 K comes from phonons under 9.8 meV.", "The mean free path, weighted by the current, is 61.4 nm. A square wire 8 nm wide along the best of three directions at right angles would have 243 μΩ cm, if its walls scatter every electron diffusely. That isn't converged, so it isn't among the values.", "By Drude's formula, the resistivity is scaled from the plasma energy on the Fermi surface's mesh to the converged one. The mean free path isn't scaled, and its change with the mesh isn't given. With an eighth of the points on the mesh for the Fermi surface, the resistivity comes out 47% higher, and changes by up to 49% along single directions, and the wire's differs by 43%. That is usually mostly the coarser mesh's own error, and no error bar. The density of states on the mesh for the Fermi surface is 12% above the converged one, so λ is probably about as much too high. The figure that is given for the states at the Fermi level is the converged one, and not the mesh's. The phonons' own mesh wasn't refined. The phonons were calculated directly at none of the wavevectors that would double the primitive cell, so an instability there could be missed. The usual correction of the interpolated phonons, from a finer mesh of k-points, couldn't be had, so they are interpolated plainly, which can put λ a fifth or more off."]}, "run_times": {"this_property": ["PBEsol single point, 2 runs (12 atoms): 9 s (50 k-points) and 20 s (363 k-points) on 4 vCPUs (AMD EPYC).", "PBEsol relaxation (12 atoms, 192 k-points, 5 steps): 23 s on 4 vCPUs (AMD EPYC).", "PBEsol+SOC DFPT electron–phonon coupling with its ground state, Boltzmann resistivity and Eliashberg equations (12 atoms, 72 k-points, 9-point q-mesh, 1,944-point fine k- and q-mesh): 7.8 h on 60 vCPUs (Intel Xeon).", "Together these used 471 vCPU-hours."]}}